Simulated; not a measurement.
{"formula": "Mn(NH3)2I2", "space_group": "C2/m", "property": "relaxed structure and formation energy", "method": {"name": "r²SCAN+U+rVV10 (U = 1.7 eV on Mn)", "program": "dft", "known_error": "On molecular and organic crystals with hydrogen in our tests, none with a Hubbard U, it put 14 formation energies 0.1 eV per atom below their measured enthalpies, and made volumes 5% too small, on average. Its competing phases and elements may have used any of our builds. Put on one zero, their energies agreed within 0.13 meV per atom in nine of ten, but about one magnetic run in fifty ended in another state."}, "notes": ["The values with spin–orbit coupling rest on a further run, with no atom moved and the spins started along c. All the others leave it out.", "The hull is built from a list of measured and predicted phases of these elements, in the same method. Most of those were relaxed by a learned potential and then loosely by DFT, which in a few left the potential's cell as it was.", "The energies of the metals with a U, and of O₂, F₂ and Cl₂, each have a shift that is fitted to measured formation enthalpies.", "The formation energy leaves out zero-point energy, which matters with so much hydrogen, and in our tests those of compounds rich in N–H bonds lay 0.06 to 0.19 eV per atom below their measured enthalpies.", "A label such as H1 counts that element's sites, in the structure's order.", "Its gap is called direct or indirect in the zone of the magnetic cell, which is twice as large as the crystal's primitive cell and folds its bands.", "In our tests on oxides, the gap in r²SCAN with a U missed measured ones by 0.5 eV on average, and was about as often too wide as too narrow.", "r²SCAN+U+rVV10 can choose the wrong magnetic order, or give one to a crystal that really has none."], "caution": "Some of these results are doubtful; see the notes after them.", "values": {"formation_energy_eV_per_atom": -0.593, "energy_above_hull_meV_per_atom": 0, "band_gap_eV": 3.63, "gap_is_direct": false, "least_direct_gap_eV": 3.77, "density_g_per_cm3": 3.43, "volume_Å3_per_atom": 15.1, "magnetic_order": "antiferromagnetic", "kind_of_order_is_decided_in_this_method": true, "net_moment_μB_per_formula_unit": 0.0, "formation_energy_with_spin_orbit_eV_per_atom": -0.588, "band_gap_with_spin_orbit_eV": 3.59, "dimensions_of_bonding": 1, "is_polar": false, "nearest_neighbours_Å": {"N–H": 1.02, "Mn–N": 2.17, "H–I": 2.89}, "neighbours": {"Mn": "2 N at 2.17 Å (180° apart) and 4 I at 2.99 Å [MnN₂I₄ octahedron]", "N": "3 H at 1.02 Å and 1 Mn at 2.17 Å", "H1": "1 N at 1.02 Å, facing 2 I at 3.21 Å (N–H···I 126°, beyond van der Waals contact)", "H2": "1 N at 1.02 Å, facing 1 I at 2.89 Å (N–H···I 157°)", "I": "2 H at 2.89 Å (bonded to other atoms) and 2 Mn at 2.99 Å (Mn–I–Mn 92°)"}, "lowest_mixture_of_other_formulas": [{"formula": "NH4I", "space_group": "P4/nmm", "share_of_atoms": 0.818, "formation_energy_eV_per_atom": -0.499, "structure_is_from": "the Materials Project"}, {"formula": "Mn3N2", "space_group": "I4/mmm", "share_of_atoms": 0.114, "formation_energy_eV_per_atom": -0.412, "structure_is_from": "the Materials Project"}, {"formula": "MnI2", "space_group": "P-3m1", "share_of_atoms": 0.068, "formation_energy_eV_per_atom": -0.848, "structure_is_from": "the Materials Project"}], "energy_above_that_mixture_meV_per_atom": -80}, "measured": ["Measured on Mn(NH3)2I2 (phase not stated): formation enthalpy -124.7 kcal/mol (single crystal, 298 K)."], "structure": {"cell": {"a": 8.906, "b": 8.717, "c": 4.28, "beta": 90.82}, "sites": [["Mn", "2a", 0, 0, 0], ["N", "4i", 0.2437, 0, 0.0027], ["H", "4i", 0.2883, 0, 0.785], ["H", "8j", 0.2117, 0.4068, 0.8854], ["I", "4h", 0, 0.239, 0.5]], "relaxed_in": "r²SCAN+U+rVV10 (U = 1.7 eV on Mn)", "before_relaxation": {"source": "a guess, made by putting other elements into another crystal's structure, and relaxing or resizing it with learned potentials", "space_group": "C2", "cell": {"a": 9.018, "b": 9.147, "c": 4.352, "beta": 93.48}, "sites": [["Mn", "2a", 0, 0, 0], ["N", "4c", 0.2412, 0.9984, 0.0204], ["H", "4c", 0.2129, 0.5902, 0.8801], ["H", "4c", 0.2147, 0.4125, 0.855], ["H", "4c", 0.2171, 0.4906, 0.1912], ["I", "2b", 0, 0.2253, 0.5], ["I", "2b", 0, 0.7737, 0.5]]}}, "notes_on_the_results": {"notes": ["DFT reaches this structure both by itself and after a learned potential has taken the relaxation's first steps. No distortion of lower symmetry was looked for, except any that an order of spins or orbitals brings, so the crystal may be unstable against one.", "The crystal's relaxation began in space group C2 with 11 atoms in the primitive cell, and ended within 0.03 Å of the higher symmetry of space group C2/m.", "Through its 2 N and 4 I, Mn shares edges with 2 Mn.", "The strongest bonds, judged by their lengths, form chains, and the shortest contact between those is H–I at 2.89 Å. Between atoms other than H it is N–I at 3.84 Å.", "The formation energy is relative to Mn's fitted energy, N₂ molecules, H₂ molecules and solid I₂.", "Another structure of this formula, one built by analogy with a form of MnN₂H₆Cl₂, in space group C2, is level with the crystal, and has nearly the same volume.", "Occupations of the d shells' natural orbitals, out of 1 for each spin, with U = 1.7 eV on Mn: Mn, majority 1.00 × 4, 0.98 and minority 0.13, 0.09, 0.02, 0.01 × 2."]}, "run_times": {"relaxation_and_ground_state": ["The learned potential PET-OMat, first guess at the structure, which DFT may not use (11 atoms): 11 s on 4 vCPUs (AMD EPYC).", "r²SCAN+U+rVV10 single point, 4 runs (11 atoms, spin-polarised): from 15 s (54 k-points, light settings) to 21 s (54 k-points) on 4 vCPUs (Intel Xeon), summing to 73 s.", "r²SCAN+U+rVV10 single point, 5 runs (22 atoms, spin-polarised, light settings): from 7 s (3×3×3 k-mesh) to 15 s (32 k-points) on 16 vCPUs (Intel Xeon), summing to 53 s.", "r²SCAN+U+rVV10 relaxation, 5 runs (spin-polarised): from 22 s (11 atoms, 54 k-points, 8 steps) to 31 s (22 atoms, 30 k-points, 8 steps) on 16 vCPUs (Intel Xeon), summing to 2.1 min.", "r²SCAN+U+rVV10 single point with band energies, 3 runs (22 atoms, spin-polarised): from 12 s (24 k-points, bands at 11 k-points) to 46 s (108 k-points, bands at 77 k-points) on 16 vCPUs (Intel Xeon), summing to 73 s.", "r²SCAN+U+rVV10+SOC single point with band energies (22 atoms, 24 k-points, bands at 11 k-points): 21 s on 16 vCPUs (Intel Xeon).", "Together these used 79 vCPU-minutes."]}}